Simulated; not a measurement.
{"formula": "Ca2NiPtZn", "space_group": "Imm2", "property": "electric field gradients and quadrupole couplings", "method": {"name": "r²SCAN", "program": "our DFT code", "known_error": "These runs use's own PAW data, which differ from the ground state's."}, "notes": ["The gradients are for atoms at rest. Vzz is the tensor's principal value of largest size. A coupling is the size of eQVzz/h, for the isotope's tabulated quadrupole moment Q (Stone, IAEA, INDC(NDS)-0833, 2021).", "Spin–orbit coupling is left out, which can move the gradients at and beside Pt. In our tests it moved some heavy elements' by next to nothing, and Bi's in Bi₂Se₃ by over half.", "We haven't compared a gradient at Pt with measurement, so the known error doesn't cover it."], "caution": "Some of these results are doubtful; see the notes after them.", "structure": {"cell": {"a": 4.185, "b": 8.746, "c": 5.434}, "sites": [["Ca", "4d", 0, 0.3019, 0], ["Ni", "2a", 0, 0, 0.2512], ["Pt", "2a", 0, 0, 0.7301], ["Zn", "2b", 0, 0.5, 0.5116]], "relaxed_in": "r²SCAN", "starting_structure": "a calculated one from the Open Quantum Materials Database"}, "values": {"sites": {"Ca": {"Vzz_1e21_V_per_m2": -2.73, "asymmetry": 0.91, "isotope": "43Ca", "quadrupole_coupling_size_MHz": 2.69, "highest_NQR_line_MHz": 0.526}, "Ni": {"Vzz_1e21_V_per_m2": -5.03, "asymmetry": 0.49, "isotope": "61Ni", "quadrupole_coupling_size_MHz": 19.7, "highest_NQR_line_MHz": 10.2}, "Pt": {"Vzz_1e21_V_per_m2": -32.9, "asymmetry": 0.68, "Vzz_axis": "along c (towards a neighbouring Ni)"}, "Zn": {"Vzz_1e21_V_per_m2": 8.05, "asymmetry": 0.71, "isotope": "67Zn", "quadrupole_coupling_size_MHz": 23.8, "highest_NQR_line_MHz": 6.59}}}, "ground_state": {"method": "r²SCAN", "program": "our DFT code", "energy_above_hull_meV_per_atom": 6, "magnetic_order": "none"}, "notes_on_the_results": {"notes": ["By Löwdin's projections in our DFT code, Pt's d orbitals hold 9.22 electrons, and dxy + dx²−y² − (dxz + dyz)/2 − dz² is +0.07, with z along the axis of Vzz. These counts move charge from anions to cations, so they compare only between sites with like neighbours, and to about 0.03 electron. A positive imbalance makes Vzz more positive, but uneven p orbitals, which aren't counted, often outweigh it.", "The gradient at Pt is what is left of large parts that cancel.", "The gradient at Ni is less sure than the known error says. In our repeats of gradients over 0.3 × 10²¹ V/m² that passed our other checks, our DFT code's and VASP's sizes differed by over a quarter at 17 of 48 sites of Ni, against 4% of the sites of most other elements.", "At Ca, Ni and Zn, a coarser mesh of k-points may change the gradient by up to a quarter, or by 0.04 × 10²¹ V/m² where it is small.", "Where the asymmetry is near 1, Vzz's sign and axis say little."]}, "run_times": {"this_property": ["Our DFT code, r²SCAN single point with electric field gradients (5 atoms, 4,000 k-points): 69 s on 4 vCPUs (Intel Xeon).", "Our DFT code, r²SCAN single point with electric field gradients on a coarser k-mesh as a check (5 atoms, 1,920 k-points): 86 s on 4 vCPUs (Intel Xeon).", "Our DFT code, r²SCAN single point (5 atoms, 864 k-points): 46 s on 4 vCPUs (AMD EPYC).", "Together these used 13 vCPU-minutes."]}}